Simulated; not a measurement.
{"material": "amorphous CaO on Si", "family": "amorphous insulators on silicon, germanium and other cubic channels", "design": {"channel": "Si", "host": "Ca", "guest": null, "share": 0.2, "nitrogen": 0}, "what": "one periodic stack of amorphous CaO and Si(001), with two interfaces", "formula": "Ca62O78Si88", "method": "A stack is periodic, with two abrupt interfaces on Si(001), and has no native oxide, interlayer, hydrogen or fixed charge. The insulator has just enough extra anions to take the electrons of the faces' cut bonds. The insulator was melted and quenched between the faces by the learned potential PET-MAD, with every mass set to 25 u, under restraints that keep the channel whole, its back bonds free of anions, the anions apart and the film unpolarised. Then r²SCAN relaxed it for up to about eight steps at one k-point, with the channel's inner planes held, and lined up the two sides by the potentials at their atoms. The insulator's edges are medians over 6 cells of the glass alone, which PET-MAD quenched and r²SCAN relaxed. They are from PBE0 with 1/ε∞ of exact exchange, in one snapshot of PET-MAD's zero-point and 300 K vibrations. The channel's edges are HSE06's at r²SCAN's lattice, with the valence edge raised as spin–orbit coupling raises r²SCAN's. The code is our DFT code, but for the channel's lattice and spin–orbit shift and the glass's ε∞, which are VASP's.", "check_against_measurements": {"summary": "This method failed its check, against internal photoemission from one group on 12 channels and photoemission from seven groups on silicon. Between channels, a change in the insulator's conduction edge over the channel's valence edge was 0.68 eV off (root mean square), where 0.5 was allowed and predicting no change gives 0.70. A change of insulator was 0.69 eV off for electrons, against 0.64, and 0.87 for holes, against 0.92. Without silica, both were about twice as far off as predicting no change. Against internal photoemission, the conduction edges of insulators other than silica lay 0.5 eV too low on silicon, on average, and 0.5 eV too high on germanium. Barriers for holes were 0.7 eV too high on average, and Al₂O₃'s and HfO₂'s on silicon 0.9 to 2.3 eV too high. Nine of the alloy channels weren't compared, SiGe among them. The channel's gap, which the barrier for electrons subtracts, is unchecked, as are the density, the permittivity and the bonds.", "properties": {}}, "caveats": ["The potential feels no long-range field, and it sets where the ions near the interface end up, and so the interface's dipole. Melting eight pairs again in r²SCAN moved their mean barriers by up to 0.7 eV, and the standard errors leave that out.", "A stack has a gap if r²SCAN gives it over 0.3 eV at its one k-point. The others are averaged in, and the mean is unsound if they are the majority.", "By our own rule, a cell is partly crystallised if its cations' strongest Bragg peak is over half a perfect crystal's. Glassy ones have 0.15 to 0.4 of it, and some lie between.", "The hybrid's gaps of these glasses can miss those of real films by about 2 eV either way. Silica's is 9.9 eV against a measured 8.9 (Afanas'ev and Stesmans, 2000)."], "this_stack": {"electron_barrier_ev": 0.605, "hole_barrier_ev": 3.046, "r2scan_gap_at_one_k_point_ev": 0.938}, "mean_of_all_stacks": {"electron_barrier_ev": 1.074, "hole_barrier_ev": 2.576, "percent_with_a_gap": 90.0}, "partly_crystallised": false, "strongest_bragg_peak_of_the_cations": 0.196, "mean_atom_of_the_channel_faces": {"bonds_to_insulator_anions": 2.062, "bonds_to_insulator_cations": 0.0, "bonds_along_the_face": 0.0, "share_with_under_four_bonds": 0.0}, "largest_force_left_ev_angstrom": 0.137, "quench_ps": 13.8, "structure_from_learned_potential": {"lattice_angstrom": [[10.88, 0.0, 0.0], [0.0, 10.88, 0.0], [0.0, 0.0, 35.454]], "sites_fractional": [["Si", 0.026, 0.026, 0.3881], ["Si", 0.2307, 0.2374, 0.3807], ["Si", 0.98, 0.4864, 0.3827], ["Si", 0.2759, 0.7756, 0.3845], ["Si", 0.4788, 0.9913, 0.3832], ["Si", 0.7782, 0.2735, 0.3852], ["Si", 0.5277, 0.5276, 0.3905], ["Si", 0.7376, 0.7361, 0.3882], ["Si", 0.1215, 0.3789, 0.344], ["Si", 0.3742, 0.1293, 0.3435], ["Si", 0.1246, 0.8769, 0.3474], ["Si", 0.3844, 0.6289, 0.348], ["Si", 0.6271, 0.38, 0.3493], ["Si", 0.8819, 0.1282, 0.3473], ["Si", 0.6275, 0.8769, 0.3485], ["Si", 0.8715, 0.6293, 0.346], ["Si", 0.0002, 0.2505, 0.3062], ["Si", 0.2487, 0.9998, 0.3068], ["Si", 0.0005, 0.7519, 0.3081], ["Si", 0.2547, 0.5045, 0.3083], ["Si", 0.5043, 0.2556, 0.3081], ["Si", 0.7527, 0.0018, 0.3091], ["Si", 0.5042, 0.7531, 0.3077], ["Si", 0.7484, 0.5009, 0.3077], ["Si", 0.125, 0.125, 0.2685], ["Si", 0.375, 0.375, 0.2685], ["Si", 0.125, 0.625, 0.2685], ["Si", 0.375, 0.875, 0.2685], ["Si", 0.625, 0.125, 0.2685], ["Si", 0.875, 0.375, 0.2685], ["Si", 0.625, 0.625, 0.2685], ["Si", 0.875, 0.875, 0.2685], ["Si", 0.0, 0.0, 0.2301], ["Si", 0.25, 0.25, 0.2301], ["Si", 0.0, 0.5, 0.2301], ["Si", 0.25, 0.75, 0.2301], ["Si", 0.5, 0.0, 0.2301], ["Si", 0.75, 0.25, 0.2301], ["Si", 0.5, 0.5, 0.2301], ["Si", 0.75, 0.75, 0.2301], ["Si", 0.125, 0.375, 0.1918], ["Si", 0.375, 0.125, 0.1918], ["Si", 0.125, 0.875, 0.1918], ["Si", 0.375, 0.625, 0.1918], ["Si", 0.625, 0.375, 0.1918], ["Si", 0.875, 0.125, 0.1918], ["Si", 0.625, 0.875, 0.1918], ["Si", 0.875, 0.625, 0.1918], ["Si", 0.0, 0.25, 0.1534], ["Si", 0.25, 0.0, 0.1534], ["Si", 0.0, 0.75, 0.1534], ["Si", 0.25, 0.5, 0.1534], ["Si", 0.5, 0.25, 0.1534], ["Si", 0.75, 0.0, 0.1534], ["Si", 0.5, 0.75, 0.1534], ["Si", 0.75, 0.5, 0.1534], ["Si", 0.125, 0.125, 0.1151], ["Si", 0.375, 0.375, 0.1151], ["Si", 0.125, 0.625, 0.1151], ["Si", 0.375, 0.875, 0.1151], ["Si", 0.625, 0.125, 0.1151], ["Si", 0.875, 0.375, 0.1151], ["Si", 0.625, 0.625, 0.1151], ["Si", 0.875, 0.875, 0.1151], ["Si", 0.9931, 0.0096, 0.0767], ["Si", 0.2476, 0.2528, 0.0752], ["Si", 0.003, 0.4987, 0.0756], ["Si", 0.2505, 0.7506, 0.0757], ["Si", 0.501, 0.0001, 0.0766], ["Si", 0.7501, 0.2511, 0.0747], ["Si", 0.4977, 0.5025, 0.077], ["Si", 0.7537, 0.7471, 0.078], ["Si", 0.1195, 0.3728, 0.0348], ["Si", 0.3812, 0.1285, 0.0375], ["Si", 0.1231, 0.8848, 0.0408], ["Si", 0.3777, 0.6254, 0.0365], ["Si", 0.6235, 0.3834, 0.0378], ["Si", 0.8797, 0.1365, 0.0336], ["Si", 0.6309, 0.8722, 0.0409], ["Si", 0.8818, 0.631, 0.0379], ["Si", 0.0236, 0.2277, 0.9818], ["Si", 0.2329, 0.0199, 0.0021], ["Si", 0.9886, 0.7829, 0.0003], ["Si", 0.2702, 0.4818, 0.9978], ["Si", 0.4829, 0.2772, 0.9985], ["Si", 0.7698, 0.9767, 0.0014], ["Si", 0.5298, 0.7322, 0.0007], ["Si", 0.7356, 0.5256, 0.0005], ["O", 0.1145, 0.594, 0.662], ["O", 0.5352, 0.2271, 0.9585], ["Ca", 0.1538, 0.2651, 0.5062], ["Ca", 0.2023, 0.7446, 0.7951], ["Ca", 0.4005, 0.4006, 0.5163], ["O", 0.1144, 0.0869, 0.7252], ["O", 0.1815, 0.4991, 0.5789], ["O", 0.3168, 0.9463, 0.4997], ["O", 0.8536, 0.9956, 0.8068], ["Ca", 0.5593, 0.486, 0.58], ["Ca", 0.9869, 0.5012, 0.4814], ["O", 0.6004, 0.3909, 0.5065], ["Ca", 0.2832, 0.4507, 0.7763], ["O", 0.6902, 0.0947, 0.4948], ["O", 0.5131, 0.6674, 0.7181], ["O", 0.5134, 0.0484, 0.8215], ["O", 0.8097, 0.563, 0.5066], ["O", 0.9981, 0.7067, 0.8233], ["O", 0.9533, 0.2944, 0.5001], ["O", 0.8964, 0.8543, 0.7077], ["O", 0.4828, 0.4053, 0.8892], ["Ca", 0.2608, 0.656, 0.617], ["O", 0.2318, 0.539, 0.9568], ["O", 0.4428, 0.2983, 0.5756], ["O", 0.442, 0.0654, 0.7313], ["Ca", 0.5087, 0.8102, 0.6238], ["Ca", 0.952, 0.1855, 0.7497], ["O", 0.0461, 0.7246, 0.4979], ["O", 0.6269, 0.7008, 0.8537], ["Ca", 0.98, 0.1064, 0.5858], ["Ca", 0.0972, 0.8969, 0.6943], ["Ca", 0.6663, 0.9079, 0.8375], ["Ca", 0.7328, 0.3671, 0.7266], ["O", 0.035, 0.5473, 0.4207], ["O", 0.693, 0.9949, 0.9625], ["Ca", 0.5334, 0.1636, 0.617], ["Ca", 0.4126, 0.2344, 0.6977], ["O", 0.363, 0.2143, 0.4896], ["Ca", 0.7065, 0.0016, 0.5506], ["O", 0.7433, 0.2425, 0.8826], ["O", 0.0027, 0.3009, 0.8011], ["Ca", 0.8713, 0.1387, 0.4687], ["Ca", 0.2675, 0.6364, 0.7087], ["O", 0.7596, 0.1126, 0.6102], ["Ca", 0.9658, 0.5093, 0.792], ["O", 0.7459, 0.2195, 0.7669], ["O", 0.1424, 0.1216, 0.3968], ["Ca", 0.6494, 0.3708, 0.9238], ["Ca", 0.1381, 0.0814, 0.9228], ["O", 0.6363, 0.6331, 0.9848], ["Ca", 0.5206, 0.1832, 0.8697], ["O", 0.3686, 0.8918, 0.396], ["O", 0.2507, 0.8257, 0.7387], ["Ca", 0.8516, 0.7579, 0.5206], ["O", 0.2246, 0.7176, 0.4228], ["Ca", 0.7126, 0.7426, 0.71], ["O", 0.1772, 0.3977, 0.8649], ["Ca", 0.1289, 0.9068, 0.5284], ["O", 0.273, 0.9598, 0.9613], ["Ca", 0.6121, 0.5852, 0.485], ["O", 0.9426, 0.1483, 0.9513], ["Ca", 0.5031, 0.5059, 0.6783], ["O", 0.5518, 0.9757, 0.8955], ["Ca", 0.0221, 0.7664, 0.4362], ["O", 0.3223, 0.8302, 0.6555], ["Ca", 0.0018, 0.5305, 0.9572], ["Ca", 0.2659, 0.0181, 0.7623], ["O", 0.1992, 0.4583, 0.4909], ["O", 0.7746, 0.44, 0.5944], ["Ca", 0.2493, 0.9761, 0.6152], ["O", 0.0235, 0.2893, 0.6183], ["Ca", 0.0992, 0.1917, 0.6697], ["O", 0.3056, 0.1447, 0.8891], ["Ca", 0.3017, 0.3523, 0.9152], ["Ca", 0.2579, 0.5006, 0.4322], ["Ca", 0.5685, 0.2376, 0.463], ["O", 0.9842, 0.9853, 0.4303], ["O", 0.3124, 0.1707, 0.645], ["Ca", 0.8035, 0.297, 0.6384], ["Ca", 0.9941, 0.519, 0.7067], ["O", 0.6029, 0.3167, 0.6736], ["Ca", 0.3624, 0.9483, 0.8605], ["O", 0.9146, 0.9521, 0.5437], ["O", 0.8759, 0.8751, 0.9882], ["Ca", 0.809, 0.0662, 0.9126], ["O", 0.8821, 0.3795, 0.3959], ["Ca", 0.445, 0.8726, 0.7056], ["O", 0.7949, 0.463, 0.9634], ["Ca", 0.7844, 0.3763, 0.5325], ["Ca", 0.4392, 0.8159, 0.533], ["Ca", 0.6522, 0.8183, 0.9212], ["O", 0.9503, 0.5355, 0.8951], ["O", 0.6468, 0.82, 0.512], ["O", 0.0071, 0.1241, 0.8733], ["O", 0.3694, 0.6101, 0.8044], ["Ca", 0.9976, 0.9321, 0.8463], ["O", 0.4981, 0.9795, 0.5813], ["Ca", 0.8369, 0.6768, 0.866], ["Ca", 0.8333, 0.1943, 0.8248], ["O", 0.4701, 0.6024, 0.6241], ["Ca", 0.8216, 0.9619, 0.655], ["O", 0.9175, 0.3202, 0.6991], ["O", 0.6673, 0.838, 0.769], ["O", 0.0443, 0.0084, 0.641], ["Ca", 0.4456, 0.5984, 0.8645], ["O", 0.3718, 0.3738, 0.9852], ["O", 0.4409, 0.6056, 0.5278], ["O", 0.2879, 0.7337, 0.8842], ["Ca", 0.6525, 0.9288, 0.4593], ["O", 0.5141, 0.0479, 0.4244], ["O", 0.1271, 0.5641, 0.7565], ["Ca", 0.6134, 0.0569, 0.7662], ["O", 0.1462, 0.1352, 0.9873], ["O", 0.1955, 0.9578, 0.8203], ["O", 0.058, 0.7329, 0.9633], ["Ca", 0.9621, 0.3262, 0.8956], ["Ca", 0.2707, 0.7484, 0.9471], ["O", 0.8223, 0.8725, 0.8849], ["O", 0.2826, 0.2966, 0.4183], ["O", 0.0752, 0.3303, 0.9504], ["Ca", 0.0061, 0.4875, 0.609], ["Ca", 0.8755, 0.8308, 0.7703], ["O", 0.738, 0.2153, 0.4247], ["O", 0.7939, 0.7922, 0.4268], ["Ca", 0.3826, 0.1011, 0.5398], ["O", 0.6338, 0.6325, 0.4016], ["O", 0.248, 0.8023, 0.5701], ["O", 0.6361, 0.8733, 0.6673], ["Ca", 0.218, 0.6237, 0.5292], ["Ca", 0.315, 0.0619, 0.4489], ["O", 0.1812, 0.1254, 0.5594], ["Ca", 0.1574, 0.2076, 0.8394], ["Ca", 0.5555, 0.6707, 0.7812], ["O", 0.3535, 0.4277, 0.7177], ["O", 0.8202, 0.5614, 0.7449], ["Ca", 0.2425, 0.301, 0.5982], ["Ca", 0.4831, 0.0213, 0.9529], ["O", 0.481, 0.7959, 0.962], ["Ca", 0.1303, 0.5942, 0.8714], ["O", 0.4758, 0.489, 0.4314]]}, "structure_after_r2scan": {"lattice_angstrom": [[10.88, 0.0, 0.0], [0.0, 10.88, 0.0], [0.0, 0.0, 35.454]], "sites_fractional": [["Si", 0.0311, 0.0249, 0.388], ["Si", 0.2337, 0.2365, 0.3804], ["Si", 0.9805, 0.4822, 0.3816], ["Si", 0.2757, 0.7721, 0.3825], ["Si", 0.4803, 0.9863, 0.3815], ["Si", 0.7789, 0.2721, 0.3848], ["Si", 0.5269, 0.5284, 0.3897], ["Si", 0.7401, 0.7326, 0.387], ["Si", 0.1222, 0.375, 0.3435], ["Si", 0.3763, 0.1282, 0.3434], ["Si", 0.1252, 0.8768, 0.3467], ["Si", 0.3846, 0.6264, 0.3469], ["Si", 0.6267, 0.3788, 0.3497], ["Si", 0.8841, 0.127, 0.3478], ["Si", 0.6307, 0.875, 0.3479], ["Si", 0.8734, 0.6264, 0.3453], ["Si", 0.9995, 0.249, 0.3058], ["Si", 0.2494, 0.0004, 0.3065], ["Si", 0.0006, 0.7517, 0.3076], ["Si", 0.2538, 0.5026, 0.3078], ["Si", 0.5047, 0.2555, 0.3078], ["Si", 0.7543, 0.0022, 0.3088], ["Si", 0.5047, 0.7525, 0.3073], ["Si", 0.7476, 0.4996, 0.3075], ["Si", 0.125, 0.125, 0.2685], ["Si", 0.375, 0.375, 0.2685], ["Si", 0.125, 0.625, 0.2685], ["Si", 0.375, 0.875, 0.2685], ["Si", 0.625, 0.125, 0.2685], ["Si", 0.875, 0.375, 0.2685], ["Si", 0.625, 0.625, 0.2685], ["Si", 0.875, 0.875, 0.2685], ["Si", 0.0, 0.0, 0.2301], ["Si", 0.25, 0.25, 0.2301], ["Si", 0.0, 0.5, 0.2301], ["Si", 0.25, 0.75, 0.2301], ["Si", 0.5, 0.0, 0.2301], ["Si", 0.75, 0.25, 0.2301], ["Si", 0.5, 0.5, 0.2301], ["Si", 0.75, 0.75, 0.2301], ["Si", 0.125, 0.375, 0.1918], ["Si", 0.375, 0.125, 0.1918], ["Si", 0.125, 0.875, 0.1918], ["Si", 0.375, 0.625, 0.1918], ["Si", 0.625, 0.375, 0.1918], ["Si", 0.875, 0.125, 0.1918], ["Si", 0.625, 0.875, 0.1918], ["Si", 0.875, 0.625, 0.1918], ["Si", 0.0, 0.25, 0.1534], ["Si", 0.25, 0.0, 0.1534], ["Si", 0.0, 0.75, 0.1534], ["Si", 0.25, 0.5, 0.1534], ["Si", 0.5, 0.25, 0.1534], ["Si", 0.75, 0.0, 0.1534], ["Si", 0.5, 0.75, 0.1534], ["Si", 0.75, 0.5, 0.1534], ["Si", 0.125, 0.125, 0.1151], ["Si", 0.375, 0.375, 0.1151], ["Si", 0.125, 0.625, 0.1151], ["Si", 0.375, 0.875, 0.1151], ["Si", 0.625, 0.125, 0.1151], ["Si", 0.875, 0.375, 0.1151], ["Si", 0.625, 0.625, 0.1151], ["Si", 0.875, 0.875, 0.1151], ["Si", 0.9925, 0.0082, 0.0766], ["Si", 0.2456, 0.2526, 0.0752], ["Si", 0.0026, 0.4977, 0.0754], ["Si", 0.2508, 0.7488, 0.076], ["Si", 0.5007, 0.999, 0.0766], ["Si", 0.7505, 0.2488, 0.0746], ["Si", 0.4989, 0.4996, 0.0769], ["Si", 0.7534, 0.7461, 0.0781], ["Si", 0.1158, 0.3704, 0.0338], ["Si", 0.3755, 0.1236, 0.0377], ["Si", 0.1201, 0.8782, 0.0412], ["Si", 0.3742, 0.6201, 0.0369], ["Si", 0.621, 0.377, 0.0371], ["Si", 0.8757, 0.1314, 0.033], ["Si", 0.6274, 0.8678, 0.041], ["Si", 0.8776, 0.6261, 0.0377], ["Si", 0.0163, 0.2251, 0.9835], ["Si", 0.2258, 0.0143, 0.0024], ["Si", 0.9848, 0.7773, 0.0004], ["Si", 0.2674, 0.4773, 0.9979], ["Si", 0.476, 0.2704, 0.9987], ["Si", 0.7667, 0.9704, 0.0019], ["Si", 0.525, 0.726, 0.002], ["Si", 0.7311, 0.5205, 0.9997], ["O", 0.1013, 0.5794, 0.6622], ["O", 0.525, 0.217, 0.9584], ["Ca", 0.1484, 0.2478, 0.5004], ["Ca", 0.1873, 0.7289, 0.7941], ["Ca", 0.3963, 0.3831, 0.5122], ["O", 0.1015, 0.0688, 0.7235], ["O", 0.1671, 0.4871, 0.5791], ["O", 0.3091, 0.9284, 0.4982], ["O", 0.8391, 0.982, 0.807], ["Ca", 0.5439, 0.4716, 0.5785], ["Ca", 0.9816, 0.4869, 0.4786], ["O", 0.5959, 0.3753, 0.5042], ["Ca", 0.2703, 0.4335, 0.7778], ["O", 0.6851, 0.0767, 0.4928], ["O", 0.4999, 0.6495, 0.7171], ["O", 0.4991, 0.0336, 0.8217], ["O", 0.8058, 0.5485, 0.5048], ["O", 0.9817, 0.6909, 0.8224], ["O", 0.9475, 0.2807, 0.4987], ["O", 0.8816, 0.8445, 0.7071], ["O", 0.4726, 0.393, 0.889], ["Ca", 0.2466, 0.6424, 0.6168], ["O", 0.2276, 0.5336, 0.9568], ["O", 0.4297, 0.2826, 0.5728], ["O", 0.4282, 0.0465, 0.7304], ["Ca", 0.4943, 0.7937, 0.622], ["Ca", 0.9378, 0.1628, 0.7489], ["O", 0.0432, 0.7094, 0.4962], ["O", 0.6157, 0.6833, 0.8498], ["Ca", 0.9696, 0.0905, 0.5831], ["Ca", 0.0843, 0.8787, 0.6924], ["Ca", 0.6518, 0.8924, 0.8392], ["Ca", 0.7219, 0.347, 0.7247], ["O", 0.0375, 0.5438, 0.4194], ["O", 0.6883, 0.9872, 0.9628], ["Ca", 0.5207, 0.1483, 0.6143], ["Ca", 0.3998, 0.2153, 0.6963], ["O", 0.357, 0.195, 0.4867], ["Ca", 0.6974, 0.9831, 0.5485], ["O", 0.7291, 0.2293, 0.8827], ["O", 0.9885, 0.2837, 0.7997], ["Ca", 0.866, 0.1245, 0.467], ["Ca", 0.255, 0.6163, 0.7095], ["O", 0.7482, 0.096, 0.6081], ["Ca", 0.9524, 0.4941, 0.7911], ["O", 0.7305, 0.2017, 0.766], ["O", 0.1471, 0.1207, 0.3978], ["Ca", 0.6365, 0.3592, 0.9246], ["Ca", 0.1262, 0.0767, 0.9242], ["O", 0.6325, 0.6297, 0.9844], ["Ca", 0.5069, 0.1672, 0.8709], ["O", 0.3702, 0.8866, 0.3944], ["O", 0.2368, 0.8079, 0.7375], ["Ca", 0.8466, 0.7438, 0.5164], ["O", 0.2252, 0.7165, 0.4215], ["Ca", 0.7, 0.7252, 0.7088], ["O", 0.1782, 0.3907, 0.8614], ["Ca", 0.1212, 0.8898, 0.5263], ["O", 0.2662, 0.955, 0.9614], ["Ca", 0.6063, 0.5716, 0.4839], ["O", 0.9297, 0.1546, 0.9509], ["Ca", 0.4893, 0.4872, 0.6776], ["O", 0.5406, 0.9617, 0.8963], ["Ca", 0.0235, 0.7593, 0.4343], ["O", 0.31, 0.8179, 0.6539], ["Ca", 0.9996, 0.5224, 0.9579], ["Ca", 0.2512, 0.0008, 0.7611], ["O", 0.1943, 0.4434, 0.4896], ["O", 0.7629, 0.4261, 0.5932], ["Ca", 0.2372, 0.9618, 0.6132], ["O", 0.0102, 0.2736, 0.6163], ["Ca", 0.085, 0.1739, 0.6678], ["O", 0.2897, 0.1334, 0.8878], ["Ca", 0.2894, 0.3437, 0.9148], ["Ca", 0.2563, 0.5019, 0.4311], ["Ca", 0.566, 0.2197, 0.4609], ["O", 0.9919, 0.9807, 0.4303], ["O", 0.2997, 0.1567, 0.6428], ["Ca", 0.7912, 0.2794, 0.6361], ["Ca", 0.9852, 0.4949, 0.7061], ["O", 0.5909, 0.2992, 0.6722], ["Ca", 0.3461, 0.9346, 0.8607], ["O", 0.9061, 0.9353, 0.5418], ["O", 0.875, 0.8725, 0.9874], ["Ca", 0.8026, 0.0567, 0.9129], ["O", 0.881, 0.379, 0.3967], ["Ca", 0.4316, 0.8541, 0.7046], ["O", 0.7879, 0.459, 0.9618], ["Ca", 0.7783, 0.3641, 0.5308], ["Ca", 0.4314, 0.7994, 0.5312], ["Ca", 0.6474, 0.811, 0.9249], ["O", 0.9436, 0.5215, 0.8954], ["O", 0.6385, 0.8017, 0.5098], ["O", 0.9923, 0.1117, 0.874], ["O", 0.3555, 0.5977, 0.8035], ["Ca", 0.9844, 0.9187, 0.8464], ["O", 0.4876, 0.9628, 0.5792], ["Ca", 0.824, 0.6601, 0.8663], ["Ca", 0.8184, 0.182, 0.8244], ["O", 0.4548, 0.5852, 0.6237], ["Ca", 0.8067, 0.948, 0.6538], ["O", 0.906, 0.2963, 0.6976], ["O", 0.6522, 0.8237, 0.7668], ["O", 0.0322, 0.9914, 0.6389], ["Ca", 0.4336, 0.5849, 0.8638], ["O", 0.3669, 0.368, 0.9849], ["O", 0.4345, 0.5875, 0.528], ["O", 0.2787, 0.7245, 0.884], ["Ca", 0.6471, 0.9118, 0.4569], ["O", 0.5142, 0.0386, 0.4236], ["O", 0.1158, 0.5453, 0.7561], ["Ca", 0.5977, 0.039, 0.7661], ["O", 0.1338, 0.1246, 0.9877], ["O", 0.1809, 0.9398, 0.8191], ["O", 0.0527, 0.7262, 0.963], ["Ca", 0.9423, 0.3116, 0.9002], ["Ca", 0.2647, 0.7418, 0.9476], ["O", 0.8101, 0.8569, 0.8852], ["O", 0.2863, 0.3028, 0.4168], ["O", 0.0774, 0.3204, 0.9498], ["Ca", 0.9911, 0.4726, 0.6075], ["Ca", 0.8591, 0.819, 0.7698], ["O", 0.7376, 0.2112, 0.4241], ["O", 0.7978, 0.7869, 0.4259], ["Ca", 0.3719, 0.085, 0.5376], ["O", 0.6342, 0.632, 0.4006], ["O", 0.2396, 0.7862, 0.5688], ["O", 0.6244, 0.8543, 0.6653], ["Ca", 0.2101, 0.6055, 0.529], ["Ca", 0.3122, 0.0393, 0.4468], ["O", 0.1712, 0.1096, 0.5571], ["Ca", 0.142, 0.1985, 0.84], ["Ca", 0.5414, 0.6568, 0.7805], ["O", 0.3416, 0.4075, 0.7185], ["O", 0.8103, 0.5407, 0.7421], ["Ca", 0.2287, 0.2863, 0.5953], ["Ca", 0.4762, 0.011, 0.9546], ["O", 0.4731, 0.7896, 0.9634], ["Ca", 0.1208, 0.5829, 0.8712], ["O", 0.4733, 0.4948, 0.4311]]}, "definitions": "The barrier for holes is the channel's valence edge less the insulator's, and that for electrons is the insulator's conduction edge less the channel's. By our own rule, the glass's valence edge passes over one filled level for every 20 anions, which in oxides usually puts it 0.2 to 0.7 eV under the highest, and with nitrogen can put it further. Its conduction edge passes over up to as many empty levels that are spread over fewer than ten atoms.", "run_times": ["r²SCAN and HSE06 on the channel's crystal in our DFT code (8 atoms): 26 s on 16 vCPUs (Intel Xeon).", "melt, quench and vibrations of the glass with PET-MAD, 6 runs (112 atoms): 1,870 to 2,284 s each on 4 vCPUs (AMD EPYC).", "r²SCAN relaxation of the glass in our DFT code, 6 runs (112 atoms): 133 to 741 s each on 16 vCPUs (AMD EPYC).", "levels of the glass in our DFT code, once with HSE06 and twice with dielectric-dependent PBE0, 6 runs (112 atoms): 326 to 710 s each on 16 vCPUs (AMD EPYC, Intel Xeon).", "melt and quench of the insulator on the channel with PET-MAD, 10 runs (228 atoms): 492 to 1,192 s each on 16 vCPUs (AMD EPYC, Intel Xeon).", "r²SCAN relaxation of the stack in our DFT code, 10 runs (228 atoms): 151 to 983 s each on 16 vCPUs (AMD EPYC, Intel Xeon)."]}